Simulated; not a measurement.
{"formula": "Gd2Fe12P7", "space_group": "Pm", "property": "relaxed structure and formation energy", "method": {"name": "r²SCAN", "program": "dft", "known_error": "On magnetic metals in our tests, it missed measured formation enthalpies by 0.08 eV per atom and volumes by 2% on average. Its competing phases and elements may have used any of our builds. Put on one zero, their energies agreed within 0.13 meV per atom in nine of ten, but about one magnetic run in fifty ended in another state."}, "notes": ["A learned potential took the relaxation's first steps, and DFT finished it. No distortion of lower symmetry was looked for, except any that an order of spins or orbitals brings, so the crystal may be unstable against one.", "The hull is built from a list of measured and predicted phases of these elements, in the same method. Most of those were relaxed by a learned potential and then loosely by DFT, which in a few left the potential's cell as it was.", "In our tests the cohesive energies of 22 transition metals missed by 0.4 eV per atom on average, and a compound carries its elements' errors in proportion.", "The states at the Fermi level are averaged over about 0.1 eV.", "A label such as Gd1 counts that element's sites, in the structure's order.", "r²SCAN puts the magnetic metals Cr, Fe and Co too low in energy beside many of their compounds, so one that has been made can seem unstable, most of all where that element is among its competing phases. In our tests, the formation energies of CoSb, Co₂P, Zr₂Co, HfCo₂, FeGe, FeSi and Cr₃Si lay about 0.1 to 0.2 eV per atom above measured ones, but those of Pt's alloys with Cr or Fe (CrPt₃, FePt, FePt₃ and Fe₃Pt) lay about as far below.", "A non-collinear magnetic order, of which none was calculated, may be lower.", "r²SCAN can give a metal moments that are too large, or that the real one lacks, and can choose the wrong order."], "caution": "Some of these results are doubtful; see the notes after them.", "structure": {"cell": {"a": 9.273, "b": 3.614, "c": 9.329, "beta": 119.34}, "sites": [["Gd", "1a", 0, 0, 0], ["Gd", "1b", 0.3318, 0.5, 0.669], ["Fe", "1a", 0.0873, 0, 0.382], ["Fe", "1a", 0.2951, 0, 0.9082], ["Fe", "1a", 0.3897, 0, 0.212], ["Fe", "1a", 0.6189, 0, 0.7087], ["Fe", "1a", 0.7789, 0, 0.1762], ["Fe", "1a", 0.8209, 0, 0.6092], ["Fe", "1b", 0.0493, 0.5, 0.7649], ["Fe", "1b", 0.2321, 0.5, 0.2849], ["Fe", "1b", 0.5552, 0.5, 0.1345], ["Fe", "1b", 0.5774, 0.5, 0.4675], ["Fe", "1b", 0.7088, 0.5, 0.9435], ["Fe", "1b", 0.8973, 0.5, 0.4322], ["P", "1a", 0.0816, 0, 0.6348], ["P", "1a", 0.375, 0, 0.4548], ["P", "1a", 0.5487, 0, 0.9268], ["P", "1a", 0.6709, 0, 0.3401], ["P", "1b", 0.2528, 0.5, 0.0334], ["P", "1b", 0.7945, 0.5, 0.75], ["P", "1b", 0.9412, 0.5, 0.2023]], "relaxed_in": "r²SCAN", "before_relaxation": {"source": "a calculated one from the Materials Project", "space_group": "P-6", "cell": {"a": 8.995, "c": 3.645}, "sites": [["Gd", "1a", 0, 0, 0], ["Gd", "1d", "1/3", "2/3", 0.5], ["Fe", "3j", 0.0942, 0.3886, 0], ["Fe", "3j", 0.393, 0.2133, 0], ["Fe", "3k", 0.0491, 0.7652, 0.5], ["Fe", "3k", 0.5457, 0.1146, 0.5], ["P", "1e", "2/3", "1/3", 0], ["P", "3j", 0.0752, 0.63, 0], ["P", "3k", 0.2665, 0.043, 0.5]]}}, "values": {"formation_energy_eV_per_atom": -0.541, "energy_above_hull_meV_per_atom": 40, "cohesive_energy_eV_per_atom": 4.72, "band_gap_eV": 0.0, "states_at_fermi_level_per_eV_per_atom": 0.47, "unenhanced_sommerfeld_coefficient_mJ_per_K2_per_mol_of_atoms": 1.11, "density_g_per_cm3": 7.32, "volume_Å3_per_atom": 12.98, "magnetic_order": "ferrimagnetic", "kind_of_order_is_decided_in_this_method": false, "net_moment_μB_per_formula_unit": 9.43, "dimensions_of_bonding": 3, "is_polar": true, "nearest_neighbours_Å": {"Fe–P": 2.19, "Gd–P": 2.82}, "neighbours": {"Gd1": "6 P (2 at 2.82 and 4 at 2.85 Å), 12 Fe at 3.04 to 3.24 Å and 2 Gd at 3.61 Å [GdP₆ trigonal prism; 2 more P at 3.83 to 3.90 Å]", "Gd2": "6 P (2 at 2.83, 2 at 2.86 and 2 at 2.89 Å), 11 Fe at 3.02 to 3.59 Å and 2 Gd at 3.61 Å [GdP₆ trigonal prism; 1 more P at 3.81 Å]", "Fe1 and Fe8": "4 P at 2.34 to 2.45 Å, 5 Fe at 2.55 to 2.79 Å and 3 Gd at 3.06 to 3.24 Å [FeP₄ tetrahedron, angles 99 to 115°]", "Fe2, Fe7 and Fe11": "4 P at 2.27 to 2.34 Å, 5 Fe at 2.52 to 2.92 Å and 3 Gd at 3.02 to 3.24 Å [FeP₄ tetrahedron, angles 104 to 114°]", "Fe3": "4 P (1 at 2.27, 1 at 2.34 and 2 at 2.36 Å), 7 Fe at 2.52 to 2.81 Å and 1 Gd at 3.16 Å [FeP₄ tetrahedron, angles 95 to 117°]", "Fe4": "4 P (2 at 2.33, 1 at 2.34 and 1 at 2.42 Å), 5 Fe (1 at 2.46, 2 at 2.64 and 2 at 2.76 Å) and 3 Gd (2 at 3.09 and 1 at 3.23 Å) [FeP₄ tetrahedron, angles 101 to 115°]", "Fe5": "4 P (1 at 2.20, 1 at 2.26 and 2 at 2.29 Å), 7 Fe at 2.55 to 2.76 Å and 1 Gd at 3.20 Å [FeP₄ tetrahedron, angles 101 to 115°]", "Fe6": "4 P (1 at 2.19, 1 at 2.31 and 2 at 2.32 Å), 7 Fe at 2.46 to 2.76 Å and 1 Gd at 3.18 Å [FeP₄ tetrahedron, angles 99 to 118°]", "Fe9": "5 P (2 at 2.46, 1 at 2.48 and 2 at 2.63 Å) and 9 Fe at 2.63 to 3.02 Å", "Fe10 and Fe12": "5 P at 2.37 to 2.58 Å and 8 Fe at 2.68 to 3.02 Å", "P1, P2 and P3": "7 Fe at 2.26 to 2.63 Å and 2 Gd at 2.83 to 2.89 Å", "P4": "9 Fe at 2.19 to 2.58 Å", "P5 and P7": "7 Fe at 2.28 to 2.48 Å and 2 Gd at 2.85 Å", "P6": "7 Fe at 2.30 to 2.41 Å and 2 Gd at 2.82 Å"}, "lowest_mixture_of_other_formulas": [{"formula": "Fe3P", "space_group": "I-4", "share_of_atoms": 0.667, "formation_energy_eV_per_atom": -0.264, "structure_is_from": "the Materials Project"}, {"formula": "GdP", "space_group": "Fm-3m", "share_of_atoms": 0.191, "formation_energy_eV_per_atom": -1.79, "structure_is_from": "the Materials Project"}, {"formula": "FeP", "space_group": "Pnma", "share_of_atoms": 0.143, "formation_energy_eV_per_atom": -0.45, "structure_is_from": "the Materials Project"}], "energy_above_that_mixture_meV_per_atom": 40}, "notes_on_the_results": {"notes": ["The crystal's relaxation began in space group P-6 with 21 atoms in the primitive cell, and didn't keep that symmetry.", "Through its 6 P, each Gd shares faces with 2 Gd, edges with 12 Fe, and corners with 18 Fe. Through its 4 to 5 P, each Fe shares edges with 1 to 3 Gd and 5 to 11 Fe, and corners with 2 to 4 Gd and 12 to 14 Fe (Fe–P–Fe 99 to 143°).", "The formation energy is relative to ferromagnetic hcp Gd, ferromagnetic bcc Fe and black P (measured enthalpies usually start from red P or else from white P, which lies higher).", "Another structure of this formula, one from the Materials Project in space group Pm too but with its atoms arranged differently, lies 6 meV per atom above the crystal.", "The magnetic order is undecided, since the lowest states are too close to rank with confidence."]}, "run_times": {"relaxation_and_ground_state": ["r²SCAN single point (21 atoms, 63 k-points, spin-polarised): 41 s on 4 vCPUs (AMD EPYC).", "r²SCAN single point, 120 runs (spin-polarised): from 13 s (21 atoms, 275 k-points, light settings) to 5.7 min (42 atoms, 198 k-points, light settings) on 16 vCPUs, summing to 1.8 h.", "r²SCAN relaxation, 14 runs (spin-polarised): from 55 s (21 atoms, 176 k-points, 7 steps) to 4.6 min (21 atoms, 176 k-points, 13 steps) on 16 vCPUs (AMD EPYC), summing to 37 min.", "r²SCAN single point, with its SCF unconverged (21 atoms, 275 k-points, spin-polarised, light settings): 11 min on 16 vCPUs (AMD EPYC).", "r²SCAN single point (21 atoms, 275 k-points, spin-polarised, light settings): 12 min on 32 vCPUs (AMD EPYC).", "r²SCAN single point (21 atoms, 275 k-points, spin-polarised, light settings): 4.8 min on 16 vCPUs (AMD EPYC).", "r²SCAN single point with band energies (21 atoms, 504 k-points, bands at 251 k-points, spin-polarised): 3.5 min on 16 vCPUs (AMD EPYC).", "Together these used 51 vCPU-hours."]}}